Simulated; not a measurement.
{"formula": "Sc3ZrFe", "space_group": "Pnma", "property": "electric field gradients and quadrupole couplings", "method": {"name": "r²SCAN", "program": "dft", "known_error": "In our tests on 74 crystals, none a known magnet or with a U, 83 quadrupole couplings lay typically 10% from the measured ones, but small ones can be far off, and in four salts with nearly degenerate d orbitals Fe's Mössbauer splittings were mostly 1.6 to 3 times too large."}, "notes": ["The gradients are for atoms at rest. Vzz is the tensor's principal value of largest size. A coupling is the size of eQVzz/h, for the isotope's tabulated quadrupole moment Q (Stone, IAEA, INDC(NDS)-0833, 2021). A site's number counts its element's sites in the structure's order.", "The gradients are those of the magnetic state, whose order, uneven filling of the orbitals or slight distortion can give a site a gradient or an asymmetry that the structure's symmetry forbids. Where it makes a site's atoms differ, the largest is given. An NQR line leaves out the hyperfine field of that order, which would split it.", "The remaining notes are on the crystal's structure and ground state.", "r²SCAN puts the magnetic metals Cr, Fe and Co too low in energy beside many of their compounds, so one that has been made can seem unstable, most of all where that element is among its competing phases.", "r²SCAN can give a metal moments that are too large, or that the real one lacks, and can choose the wrong order."], "caution": "Some of these results are doubtful; see the notes after them.", "values": {"sites": {"Sc1": {"Vzz_1e21_V_per_m2": 3.56, "asymmetry": 0.01, "Vzz_axis": "at 78° to its shortest bond (to Fe)", "isotope": "45Sc", "quadrupole_coupling_size_MHz": 18.9, "highest_NQR_line_MHz": 4.06}, "Sc2": {"Vzz_1e21_V_per_m2": -2.97, "asymmetry": 0.24, "Vzz_axis": "at 42° to its shortest bond (to Fe)", "isotope": "45Sc", "quadrupole_coupling_size_MHz": 15.8, "highest_NQR_line_MHz": 3.37}, "Zr": {"Vzz_1e21_V_per_m2": -7.25, "asymmetry": 0.77, "isotope": "91Zr", "quadrupole_coupling_size_MHz": 30.8, "highest_NQR_line_MHz": 8.47}, "Fe": {"Vzz_1e21_V_per_m2": -4.26, "asymmetry": 0.32}}}, "structure": {"cell": {"a": 5.762, "b": 9.071, "c": 8.026}, "sites": [["Sc", "4c", 0.2086, 0.25, 0.0388], ["Sc", "8d", 0.1191, 0.0297, 0.3345], ["Zr", "4c", 0.2321, 0.25, 0.6379], ["Fe", "4a", 0, 0, 0]], "relaxed_in": "r²SCAN", "starting_structure": "a calculated one from the Alexandria database"}, "ground_state": {"method": "r²SCAN", "program": "dft", "energy_above_hull_meV_per_atom": 169, "magnetic_order": "antiferromagnetic"}, "notes_on_the_results": {"notes": ["At Zr and Fe, a coarser mesh of k-points may change the gradient by up to a quarter, or by 0.04 × 10²¹ V/m² where it is small."]}, "run_times": {"this_property": ["r²SCAN single point with electric field gradients, 2 runs (20 atoms, spin-polarised): 4.1 min (210 k-points) and 4.2 min (480 k-points) on 16 vCPUs (Intel Xeon)."]}}